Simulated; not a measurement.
{"property": "XPS core-level shifts at a defect", "host": "4H-SiC", "formula": "SiC", "space_group": "P6_3mc", "defect": "Be on a site of Si next to P on a site of C", "symbol": "Be_Si–P_C(-1)", "charge": -1, "series": ["Core-level shifts of Be in 4H-SiC", "Core-level shifts of P in 4H-SiC", "Core-level shifts of the host's atoms around a guest on a site of Si next to P on a site of C in 4H-SiC"], "method": "Every value is calculated by DFT, and not measured, in the plane-wave PAW program VASP 6.6.1. The cell has 160 sites, on a lattice from r²SCAN in our DFT code, with one mean-value k-point, a cutoff of 410 eV and the PAW files Be_GW, C, P_GW and Si_GW. The start is the lowest state of this charge in an earlier search of many sites, shapes and spins, in r²SCAN and HSE06. Its relaxation is in the meta-GGA r²SCAN, as a closed shell. That state's bonds, charges and core levels are used to choose at most three atoms, within 5.5 Å of the defect. On that structure, r²SCAN, the screened hybrid HSE06 and the GGA PBEsol give each one's binding energy as the difference of two total energies (ΔSCF), without and with a whole core hole. Its electron leaves the cell, the valence electrons relax, and the atoms and the other core electrons are held. The hole has no spin, and there is no spin–orbit coupling. Such an energy holds a constant of the PAW file, so only its shift is given, from a reference in the same supercell. Our own code aligns each cell with the perfect one by its far atoms' core levels, and takes out the potential of a charged defect's images, as Kumagai and Oba's point charges (Phys. Rev. B 89, 195205) in the crystal's calculated static permittivity. Bader charges are from critic2, with the smooth valence density summed in the whole density's basins, so they can differ from all-electron ones. The warm-ups start from neutral atoms' density, which in a charged cell draws a harmless warning from VASP's mixer (BRMIX).", "definitions": "A positive shift is to a higher binding energy. It's that between two peaks of one sample, with one Fermi level, in the limit of few defects. A defect that moves the Fermi level also moves all the peaks together, which isn't counted. A charged defect's own potential is counted, with no screening by free carriers or by a nearby defect of the other sign. The initial-state part is from the Kohn–Sham core level in the ground state, and the screening part is the rest, which is negative where the electrons screen the hole better than at the reference. The final state is the one that an SCF with a closed shell reached, and there are no satellites, widths or intensities. Few atoms lie beside a dilute defect, so a shift doesn't show that its peak could be seen. A small v is a vacancy.", "lab_check": "This method missed its lab check, whose mark was a mean miss of 25%. On 36 shifts of a host's atom with one or two known bonds changed, r²SCAN's mean miss was 0.63 eV, or 56% of the measured shifts' mean size (59% in HSE06 and 52% in PBEsol). Of the 34 that were measured at 0.3 eV or more, it gave 33 the right sign and 1 almost no shift, but it gave the smaller shift of Si–H in silicon the wrong sign. All are lines of O, C, Si, Ge or As, so no metal's line was checked, and none was measured at a lone defect in a bulk crystal. They are of the same bond at a surface, at an interface or in a film, where its strain, screening and charge differ. Our shift was too large in 13 of the 14 where our defect was charged (mostly O–H), and too small in 15 of the 22 where it was neutral. On 6 shifts between two forms of a guest, mostly in heavily doped or implanted samples, r²SCAN's mean miss was 2.55 eV (89%), with every sign right. Most of that miss is from two shifts in SiO₂ between forms of opposite charge, which it made about 2.5 times too large.", "known_error": "In our tests in r²SCAN, a cell about twice as large moved 35 shifts at 16 charged defects by a mean 0.02 eV (1.5% of their mean size) and at most 0.08, and 12 shifts at 6 neutral ones by a mean 0.04 eV (6%) and at most 0.15, at a deep defect in silicon. A cutoff of 600 eV with harder PAW files for the light elements moved 20 shifts by a mean 0.01 eV (0.7%). Like atoms' core levels in the perfect cells differ by up to 0.04 eV, and mostly by under 0.01, so a shift of under 0.1 eV means little. Searching 61 defects again, with three times the random moves, found a lower state at 7 of their 183 stable charges (4%).", "notes": ["For Be 1s, r²SCAN's initial-state shifts are rough, and so are its screening parts. The whole shifts aren't affected.", "In our tests on a few gas molecules, the frozen core of this PAW file for P made P 2p shifts about 8% larger than all-electron ΔSCF's in PySCF.", "In our tests on a few gas molecules, the frozen core of this PAW file for Si made Si 2p shifts about 10% larger than all-electron ΔSCF's in PySCF with bonds to F or Cl, and about 20% with bonds to O."], "lines": [{"line": "Be 1s", "atom": "Be1", "which": "the defect's own Be", "neighbours_in_r²SCAN": "3 C at 1.85 to 1.86 Å and 1 P at 2.05 Å", "Bader_charge_in_r²SCAN_e": 1.61, "against": "the line of Be_Si(-2) in the same crystal", "shift_eV": {"r²SCAN": 0.19, "HSE06": 0.2, "PBEsol": 0.21}, "agreement_between_methods": "The three methods agree on the sign. They span 0.02 eV, or 10% of their mean size.", "alignment_and_images_included_in_r²SCAN_eV": 0.4, "reference_sites_in_r²SCAN": [{"neighbours": "4 C at 1.90 to 1.91 Å", "Bader_charge_e": 1.64}]}, {"line": "P 2p", "atom": "P2", "which": "the defect's own P", "neighbours_in_r²SCAN": "1 Be at 2.05 Å and 3 Si at 2.14 Å", "Bader_charge_in_r²SCAN_e": -1.99, "against": "the line of P_Si(+1) in the same crystal", "shift_eV": {"r²SCAN": -4.51, "HSE06": -4.57, "PBEsol": -4.22}, "agreement_between_methods": "The three methods agree on the sign. They span 0.35 eV, or 8% of their mean size.", "parts_in_r²SCAN_eV": {"initial_state": -4.44, "screening": -0.07}, "alignment_and_images_included_in_r²SCAN_eV": -0.68, "reference_sites_in_r²SCAN": [{"neighbours": "4 C at 1.82 Å", "Bader_charge_e": 2.33}]}, {"line": "Si 2p", "atom": "Si7", "which": "the Si whose bonds the defect changes most, or one of several such, which is on or near a site of its own, 2.1 Å from the nearest part of the defect", "neighbours_in_r²SCAN": "3 C at 1.86 to 1.87 Å and 1 P at 2.14 Å", "Bader_charge_in_r²SCAN_e": 2.65, "against": "the line of Si on the same kind of site in the perfect crystal", "shift_eV": {"r²SCAN": -0.54, "HSE06": -0.52, "PBEsol": -0.52}, "shift_from_the_mean_line_of_all_its_sites_eV": {"r²SCAN": -0.52, "HSE06": -0.5, "PBEsol": -0.5}, "agreement_between_methods": "The three methods agree on the sign. They span 0.02 eV, or 4% of their mean size.", "parts_in_r²SCAN_eV": {"initial_state": -0.44, "screening": -0.1}, "alignment_and_images_included_in_r²SCAN_eV": -0.34, "reference_sites_in_r²SCAN": [{"share": 0.5, "neighbours": "4 C at 1.88 to 1.89 Å", "Bader_charge_e": 2.74, "shift_from_the_mean_eV": -0.02}, {"is_this_atom's": true, "share": 0.5, "neighbours": "4 C at 1.89 to 1.90 Å", "Bader_charge_e": 2.73, "shift_from_the_mean_eV": 0.02}]}], "structure_in_r²SCAN": {"shape": "One Be lies 0.33 Å from a 4-fold site of Si, with 3 C at 1.85 to 1.86 Å and 1 P at 2.05 Å. One P lies on a 4-fold site of C, with 1 Be at 2.05 Å and 3 Si at 2.14 Å. Those two atoms are 2.05 Å apart. The site of Si that holds Be is of kind 2 of 2, which has 4 C at 1.89 to 1.90 Å in the perfect crystal. The site of C that holds P is of kind 2 of 2, which has 4 Si at 1.89 Å in the perfect crystal.", "largest_force_eV_per_Å": 0.03, "triplet_above_the_closed_shell_at_this_structure_and_k_point_eV": 2.76, "nearest_and_most_shifted_atoms": {"columns": "atom, x, y and z (Å from the defect's middle), Bader charge (e), and initial-state shift (eV; Be 1s, C 1s, P 2p and Si 2p) from its own site in the perfect crystal, or for one of the defect's own atoms from its reference", "rows": ["Be1 0.836 0.482 0.354 +1.61 +0.25", "P2 -0.835 -0.481 -0.353 -1.99 -4.44", "C3 2.161 -0.566 -0.390 -2.75 -1.29", "C4 0.589 2.155 -0.390 -2.75 -1.28", "C5 0.591 0.340 2.188 -2.75 -1.27", "Si6 -2.658 0.417 0.305 +2.65 -0.44", "Si7 -0.967 -2.510 0.304 +2.65 -0.44", "Si8 -0.968 -0.556 -2.487 +2.67 -0.39", "Si9 3.640 0.314 0.232 +2.73 -0.66", "Si10 2.092 2.995 0.230 +2.73 -0.66", "Si11 0.575 2.080 2.756 +2.74 -0.63", "Si12 2.089 -0.542 2.757 +2.74 -0.64", "Si13 2.114 -2.297 0.241 +2.73 -0.56", "Si14 -0.934 2.979 0.241 +2.73 -0.56", "Si15 2.115 -0.550 -2.237 +2.74 -0.53", "Si16 0.579 2.109 -2.237 +2.74 -0.53"]}, "references": {"Be_Si(-2)": "One Be lies on a 4-fold site of Si, with 4 C at 1.90 to 1.91 Å. The site of Si that holds Be is of kind 2 of 2, which has 4 C at 1.89 to 1.90 Å in the perfect crystal.", "P_Si(+1)": "One P lies on a 4-fold site of Si, with 4 C at 1.82 Å. The site of Si that holds P is of kind 1 of 2, which has 4 C at 1.88 to 1.89 Å in the perfect crystal."}, "primitive_cell_Å": ["3.0779 0.0000 0.0000", "-1.5390 2.6655 0.0000", "0.0000 0.0000 10.0772"], "supercell_matrix": [[0, 4, 0], [2, -1, -1], [-5, -2, 0]], "nearest_image_Å": 12.3}, "run_times": ["r²SCAN relaxation in VASP, with core levels and a triplet's single point, 3 runs (160 atoms): 224 to 433 s each on 16 vCPUs (AMD EPYC, Intel Xeon).", "r²SCAN relaxation of the perfect cell in VASP, with core levels and Bader charges (160 atoms): 369 s on 16 vCPUs (AMD EPYC).", "r²SCAN single point in VASP, and its Bader charges in critic2, 4 runs (160 atoms): 214 to 301 s each on 16 vCPUs (AMD EPYC, Intel Xeon).", "r²SCAN single points without a core hole and with each, in VASP, from a semilocal warm-up, 5 runs (160 atoms): 296 to 752 s each on 16 vCPUs (AMD EPYC, Intel Xeon).", "HSE06 single point without a core hole, in VASP, from a semilocal warm-up, 4 runs (160 atoms): 394 to 651 s each on 16 vCPUs (AMD EPYC, Intel Xeon).", "HSE06 single point with a core hole, in VASP, from a semilocal warm-up, 9 runs (160 atoms): 361 to 755 s each on 16 vCPUs (AMD EPYC, Intel Xeon).", "PBEsol single points without a core hole and with each, in VASP, from a semilocal warm-up, 5 runs (160 atoms): 174 to 345 s each on 16 vCPUs (AMD EPYC, Intel Xeon).", "PBEsol single point without a core hole, in VASP, from a semilocal warm-up (160 atoms): 72 s on 16 vCPUs (AMD EPYC)."]}